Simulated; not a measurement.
{"formula": "FeO", "space_group": "C2/m", "property": "band gap and magnetic moments under pressure", "method": {"name": "r²SCAN+U (U = 2.5 eV on Fe), from cells of slightly less and more volume with the shape and atoms relaxed, at 0 K", "program": "dft", "known_error": "In our tests of r²SCAN on nine mostly stiff crystals without moments, the gap's dE/d ln V was on average 1.0 eV from the measured one and its dE/dP 7 meV per GPa, though a soft crystal's error per GPa can be many times that, and those tests say nothing of a magnet's slopes."}, "notes": ["The remaining notes are on the crystal's structure and ground state.", "A real form can lie above another if it is made at high pressure or temperature. DFT can also misrank two forms, as r²SCAN puts rutile above anatase, and hcp Co above bcc.", "In our tests on oxides, the gap in r²SCAN with a U missed measured ones by 0.5 eV on average, and was about as often too wide as too narrow.", "r²SCAN+U can choose the wrong magnetic order, or give one to a crystal that really has none.", "With a U, an order of the d orbitals can distort a crystal far more than it really does."], "caution": "Some of these results are doubtful; see the notes after them.", "values": {"gap_slope_with_pressure_meV_per_GPa": null, "gap_slope_with_log_volume_eV": null, "least_direct_gap_slope_with_log_volume_eV": -2.52, "log_moment_slope_with_log_volume": 0.09, "hydrostatic_bulk_modulus_GPa": 143}, "measured": ["Measured on FeO (wüstite, Fm-3m): bulk modulus 154 GPa (isothermal, high-pressure XRD).", "Measured on FeO (wustite, Fm-3m): bulk modulus 153 GPa (isothermal).", "Measured on FeO (wustite, Fm-3m): bulk modulus 152.3 GPa."], "structure": {"cell": {"a": 5.113, "b": 3.202, "c": 3.185, "beta": 127.23}, "sites": [["Fe", "2a", 0, 0, 0], ["O", "2d", 0, 0.5, 0.5]], "relaxed_in": "r²SCAN+U (U = 2.5 eV on Fe)", "starting_structure": "a measured one from the Crystallography Open Database"}, "ground_state": {"method": "r²SCAN+U", "program": "dft", "energy_above_hull_meV_per_atom": 28, "band_gap_eV": 1.77, "magnetic_order": "antiferromagnetic"}, "notes_on_the_results": {"notes": ["With 2% less and more volume (steps of 0.02 in ln V), and the shape and atoms relaxed, in the same magnetic order, the pressure changes by +2.97 and −2.75 GPa, which is a bulk modulus of 143 GPa. Each 1% of volume changes a by 0.30%, b by 0.53% and c by 0.51%, and the angles too.", "The r²SCAN+U gap changes by +51 meV when squeezed and by −41 meV when stretched. Those make no single slope. The squeezed side alone gives a dE/d ln V of −2.55 eV and the stretched side −2.06, and neither counts as a result.", "The least direct gap changes by +49 meV when squeezed and by −52 meV when stretched, so its dE/d ln V is −2.52 eV and its dE/dP is 17.6 meV per GPa.", "The integral of the spin density's size, which is 1.87 μB per atom, changes by −0.17% when squeezed and by +0.17% when stretched, so d ln m/d ln V is 0.09.", "The remaining notes are on the crystal's structure and ground state.", "The crystal's structure is within 0.1 Å of space group I4/mmm.", "The crystal's relaxation began in space group R-3m with 2 atoms in the primitive cell, and didn't keep that symmetry.", "Another structure of this formula, one from the Materials Project in space group C2/c, lies 10 meV per atom below the crystal.", "The lowest calculated mixture of competing phases rests on the fitted energy of Fe, with which that metal's compounds are usually off by 0.1 eV for each of its atoms, and seldom by over 0.3. Alloys and other metal-rich compounds of Fe are left out in r²SCAN+U, and one of them might lower the mixture."]}, "run_times": {"this_property": ["r²SCAN+U relaxation in a fixed cell, 9 runs (4 atoms, 864 k-points, spin-polarised, 1 step): 7 to 37 s each on 16 vCPUs, summing to 2.2 min.", "r²SCAN+U single point with band energies, 3 runs (4 atoms, 864 k-points, bands at 170 k-points, spin-polarised): 20 to 24 s each on 4 vCPUs (Intel Xeon), summing to 68 s.", "Together these used 40 vCPU-minutes."]}}